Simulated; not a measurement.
{"formula": "Ca8Rh3Au2", "space_group": "Cmmm", "property": "optical response and colour of a metal", "method": {"name": "r²SCAN", "program": "dft", "known_error": "In our tests on 21 metals, its reflectance near 633 nm missed the measured one by 4 percentage points in the median, but by 19 to 28 in copper, TiN and AuAl₂, and in an earlier test by 38 in VN."}, "notes": ["The spectrum is that of independent particles, without local fields or spin–orbit coupling. The free electrons' damping isn't calculated, but taken as 0.1 eV. The transitions between bands are smeared by 0.1 eV, and their lifetimes, which would smooth peaks and dips, are left out.", "A reflectance is a flat surface's at normal incidence, and the colour is that of its mirror reflection in daylight. They and ε are means over polarisations. The film is free-standing and has that mean ε, and the sunlight is AM1.5G. The sphere is far smaller than the wavelength, and a value for a range is a mean over photon energy.", "The lowest plasmon is taken as the first energy at which ε₁ rises through zero with an ε₂ under 2, or under 5 if that zero is sharp. The strongest peak of energy loss can lie far higher. Over 8 eV ε₁ often grazes zero, so the plasmon can be many eV wide, and another zero could have counted. Its energy hasn't been tested against measurement."], "values": {"unscreened_plasma_energy_of_free_electrons_eV": 1.99, "least_unscreened_plasma_energy_over_polarisations_eV": 1.8, "polarisation_of_plasmon_and_onset": "along c", "lowest_plasmon_eV": 8.5, "interband_onset_eV": null, "reflectance_percent": {"450 nm": 51, "550 nm": 59, "633 nm": 62, "650 nm": 62}, "permittivity_at_633_nm": {"ε1": -8.0, "ε2": 13}, "interband_ε2": {"0.5 eV": 60, "0.75 eV": 39, "1 eV": 33, "1.25 eV": 31, "1.5 eV": 25, "2 eV": 13, "3 eV": 6.0, "5 eV": 5.2}, "plasmonic_quality_−ε1/ε2_at_633_nm": 0.61, "colour_CIELAB": {"L*": 81, "a*": 0, "b*": 8, "C*": 8}, "sunlight_absorbed_by_an_opaque_piece_percent": 40, "daylight_through_a_10_nm_film_percent": 38, "width_of_hyperbolic_range_eV": 0.0, "absorption_of_a_small_sphere_in_water_um2_per_um3": {"400 to 700 nm": 33, "700 to 1350 nm": 5.3}, "mean_interband_ε2_from_800_to_2500_nm": 36}, "structure": {"cell": {"a": 9.831, "b": 14.145, "c": 4.936}, "sites": [["Ca", "4i", 0, 0.1174, 0], ["Ca", "4i", 0, 0.3826, 0], ["Ca", "8q", 0.2475, 0.3832, 0.5], ["Rh", "2c", 0.5, 0, 0.5], ["Rh", "4g", 0.2538, 0, 0], ["Au", "4j", 0, 0.2502, 0.5]], "relaxed_in": "r²SCAN", "starting_structure": "a calculated one from the Alexandria database"}, "ground_state": {"method": "r²SCAN", "program": "dft", "energy_above_hull_meV_per_atom": 57, "magnetic_order": "none"}, "notes_on_the_results": {"notes": ["The free electrons' plasma energy is 1.99 eV (2.0 along a, 1.8 along b and 2.2 along c). The plasmon is given for light polarised along c, where the crystal conducts best. That polarisation's ε₁ first rises through zero at 0.22 eV, but with an ε₂ of 117 that is too damped to count as a plasmon. The lowest zero that is sharp, or has little loss, is the plasmon at 8.50 eV.", "Up to 8 eV, the mean ε₂ of the transitions between bands has a local peak of 5.6 at 5.3 eV. For light polarised along c, the ε₂ of the transitions between bands is already over 1 at 0.3 eV, the lowest energy that is looked at, so no onset is given. A clear window, in which it stays under 1 just above the plasmon, is looked for only where the plasmon lies under 5 eV.", "At 633 nm, depending on the polarisation, it reflects 59% along a, 65% along b and 61% along c, a contrast of 7 points by the unrounded values.", "Between 0.5 and 5 eV, a small sphere of it in water absorbs with its most prominent peak at 3.37 eV, where its cross-section for each volume is 96 μm² per μm³ and ε is −3.7 + 3.4i for the polarisation that absorbs most. The sphere's plasmon needs ε₁ near −3.5 and a small ε₂.", "From 0.73 eV to 1.37 eV, ε₁ is negative for one polarisation and positive for another, and that is the widest of several such stretches. But to count as hyperbolic it has to be larger in size than ε₂ in both, and no such range is 0.05 eV wide. Within that stretch it comes nearest at 1.16 eV, where ε is −4.3 + 33i along a, 4.1 + 31i along b and −1.2 + 33i along c."]}, "run_times": {"this_property": ["r²SCAN single point with independent-particle optics (13 atoms, 180 k-points, 90-point k-mesh for the optics, 237 bands, k·p interpolation between the k-points): 3.5 min on 4 vCPUs (AMD EPYC)."]}}